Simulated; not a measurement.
{"formula": "Pt6Si5", "space_group": "P2_1/m", "property": "vacancy", "of": {"defect": "Pt vacancy", "site": ["Pt", "2e", 0.0078, 0.25, 0.2816], "charge": 0}, "method": {"name": "r²SCAN supercell, relaxed in a fixed cell", "program": "dft", "known_error": "In 25 pure metals the vacancy's energy was 0.3 eV from the measured one on average and up to 1.1 eV off; no alloy or metallic compound was checked, and of magnetic compounds only two oxides, whose O vacancies were 0.3 and 0.9 eV too high."}, "notes": ["It is in a supercell of 88 atoms that repeats every 9.4 Å.", "In the compound the chemical potential of Pt is at most its element's, and wherever it is lower, the vacancy costs less by as much.", "An element's sites are numbered in the order in which the structure lists them.", "The values leave out spin–orbit coupling."], "values": {"formation_energy_with_its_atom_put_in_its_element_eV": 1.44, "the_same_with_no_atom_moved_eV": 2.19, "element_as": "fcc Pt (space group Fm-3m)", "change_of_net_moment_muB": 0.0}, "structure": {"cell": {"a": 6.187, "b": 3.522, "c": 15.468, "beta": 93.44}, "sites": [["Pt", "2e", 0.0078, 0.25, 0.2816], ["Pt", "2e", 0.1978, 0.25, 0.9987], ["Pt", "2e", 0.2805, 0.25, 0.8218], ["Pt", "2e", 0.3409, 0.25, 0.1737], ["Pt", "2e", 0.5285, 0.25, 0.577], ["Pt", "2e", 0.8517, 0.25, 0.4479], ["Si", "2e", 0.2221, 0.25, 0.4265], ["Si", "2e", 0.2314, 0.25, 0.6649], ["Si", "2e", 0.5648, 0.25, 0.9356], ["Si", "2e", 0.6845, 0.25, 0.7206], ["Si", "2e", 0.9458, 0.25, 0.1198]], "relaxed_in": "r²SCAN", "starting_structure": "a calculated one from the Materials Project"}, "ground_state": {"method": "r²SCAN", "program": "dft", "energy_above_hull_meV_per_atom": 0, "magnetic_order": "none"}, "notes_on_the_results": {"notes": ["Of the sites that DFT relaxed, the cheapest is Pt1.", "Relaxing moves the nearest atoms: 6 Si by between 0.23 Å inwards and 0.19 Å outwards; 4 Pt by 0.06 to 0.20 Å inwards.", "A learned potential (PET-OMat) gave DFT its first guesses, and found no other low minimum by pushing the atoms around this vacancy. Also relaxed: Pt6, 0.03 eV higher (its largest move is Si's 0.24 Å); Pt4, 0.06 eV higher (its largest move is Pt's 0.41 Å); Pt3, 0.74 eV higher (its largest move is Si's 0.21 Å); Pt5, 0.84 eV higher; Pt2, 1.21 eV higher. Part of that comparison is only on the relaxation's coarser k-points."]}, "run_times": {"this_property": ["The learned potential PET-OMat, relaxations of a supercell with a vacancy (87 atoms, 6 defect positions): 3.1 min on 16 vCPUs (AMD EPYC).", "r²SCAN relaxation in a fixed cell, 8 runs (16 k-points): from 98 s (87 atoms, 5 steps) to 2.5 min (87 atoms, 6 steps) on 16 vCPUs (AMD EPYC), summing to 17 min.", "r²SCAN single point, 24 runs: from 30 s (22 atoms, 384 k-points) to 5.0 min (87 atoms, 96 k-points) on 16 vCPUs (AMD EPYC), summing to 51 min.", "r²SCAN single point (22 atoms, 64 k-points): 27 s on 4 vCPUs (AMD EPYC).", "Together these used 19 vCPU-hours.", "Its runs, timed or not, include those on the perfect crystal, but not any shared ones behind its element's energy."]}}